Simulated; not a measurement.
{"material": "amorphous SiO₂/largely crystalline HfO₂ with an oxide layer of 75% Ac and 25% Sr", "family": "dipole layers between amorphous silica and largely crystalline hafnia", "design": {"dopant": "Ac", "codopant": "Sr", "share": 25}, "added_cations_1e14_per_cm2": {"Ac": 5.44, "Sr": 1.81}, "method": "Learned potentials made this structure. NEP89 quenched the two films, and PET-MAD relaxed them, and then, with every mass set to 25 u, melted the middle of the stack at 5000 K, held it at 3200 K for 4.5 ps, cooled it to 1400 K in 9 ps and then to 100 K, and relaxed it. r²SCAN at 500 eV (PAW, Γ point, dipole correction) then relaxed it for up to 12 steps, towards 0.12 eV/Å. Atoms tagged 0 stayed where the potentials put them, and those tagged 2 moved as one body. The undoped stacks' and crystalline oxides' values were calculated beforehand in the DFT code, with the same PAW files. A threshold shift is the vacuum step of a blank, which is the same stack with a layer of HfO₂, less this stack's.", "check_against_measurements": "This method missed its check: for six elements, differences between mean shifts were 0.32 V off, where 0.25 was allowed and predicting no change gives 0.44. That supports a large change's direction, and not its size. The other quantities are unchecked. No measured shift was compared for Ac. Measured with Sr alone, in other stacks: the most negative of five caps of unknown dose (Kirsch et al., Applied Physics Letters, 2008), whose shifts were 0.25 to 0.6 V in size (Sivasubramani et al., VLSI Symposium 2007).", "limits": "There is no silicon channel, gate metal or fixed charge, and the layer was put at the interface by hand. The potentials have no explicit long-range electrostatics. PET-MAD's energies favour large dipoles more than r²SCAN's do, so it probably exaggerates differences between layers. The slab's free faces can set its gap. The melt's height is fixed by an assumed volume for each oxide, which the added thickness mostly repeats.", "note": "This is one small glass. Its step scatters from glass to glass by 0.6 to 1.2 V, depending on the layer, so only the mean of many is a prediction. A state's shares are as the DFT code divides it among the atoms, and another division would give other shares.", "zero_of_the_shifts": "The blank only adds HfO₂ to HfO₂, which should shift nothing, yet its vacuum step lies 0.26 ± 0.05 V from that of the stack with no layer, for an unknown cause. So the zero of these shifts is unsure by about that much, and those from the blank were mostly more negative than the measured ones.", "threshold_shift_of_all_cells_V": {"mean": -0.721, "standard_error": 0.079, "cells": 128, "mean_from_the_stack_with_no_layer": -0.456}, "r2SCAN": {"vacuum_step_hafnia_less_silica_eV": 0.698, "slab_gap_eV": 3.422, "highest_filled_state_shares": {"Si": 0.0, "O": 0.94, "Hf": 0.02, "Sr": 0.0, "Ac": 0.03}, "lowest_empty_state_shares": {"Si": 0.3, "O": 0.68, "Hf": 0.01, "Sr": 0.01, "Ac": 0.02}, "threshold_shift_V": -2.226, "largest_force_left_eV_per_angstrom": 0.069, "dopants": {"Ac": {"effective_coordination_number": 5.71, "oxygen_bond_angstrom": 2.55, "share_of_its_oxygens_on_Si": 0.4, "share_of_its_oxygens_on_Hf": 0.67}, "Sr": {"effective_coordination_number": 5.13, "oxygen_bond_angstrom": 2.486, "share_of_its_oxygens_on_Si": 0.64, "share_of_its_oxygens_on_Hf": 0.45}}, "Si_O_Si_bridges": 41, "oxygens_on_one_Si": 13, "O_O_bonds": 0}, "structure_from_the_learned_potentials": {"cell_angstrom": [10.5, 10.5, 30.0], "elements": "Si O O O O O O O O O Si O Si O O Si Si Si O O O O Si O O O O O Si O O Si O O O Si Si O O O O O O O O Si O Si O O Si Si Si O Si Si Si Si O O Si O O Si O O O Si O O Si O O O Hf Hf Hf O O Hf Hf O O O O Hf O O O Hf O O Hf O O O Hf O O Hf Hf Hf O Hf O O O O Hf O Hf O O O Hf Hf O O O O Hf O Hf O Hf O O O O Hf O O O O O O O Hf O O O O Hf Hf Sr Sr Ac O Ac O O Ac O O Ac O Ac O O Ac O O O", "tags": "1011111110001011000010010010010011111100010010001011111110001100110001112112111111112222111212121212212112212222211121222121221212221121112112221111111111111111111", "positions_angstrom": [[5.772, 4.916, 12.189], [1.604, 3.578, 8.761], [8.683, 1.698, 9.898], [2.681, 3.236, 11.371], [0.332, 6.196, 14.361], [8.106, 9.696, 9.963], [7.047, 0.178, 12.365], [5.448, 4.807, 10.611], [5.695, 9.373, 10.525], [5.848, 6.997, 9.123], [1.526, 3.075, 7.228], [8.261, 9.441, 5.496], [9.871, 1.436, 10.975], [1.726, 1.472, 7.162], [9.744, 6.422, 12.06], [0.504, 6.92, 12.934], [8.939, 3.014, 6.142], [4.393, 4.19, 7.17], [9.164, 0.213, 7.619], [5.529, 4.785, 6.111], [4.784, 1.375, 10.476], [5.599, 0.946, 6.325], [9.341, 0.075, 6.002], [2.094, 0.21, 12.861], [7.541, 5.536, 7.681], [2.897, 3.779, 6.564], [5.2, 1.245, 15.043], [0.413, 10.182, 5.74], [8.28, 0.438, 8.94], [0.725, 8.512, 12.889], [4.138, 5.215, 8.402], [7.196, 8.347, 6.128], [0.371, 2.699, 10.741], [7.634, 8.126, 11.979], [2.215, 1.114, 9.638], [2.07, 9.275, 12.232], [1.438, 10.173, 9.537], [4.594, 5.965, 12.813], [1.435, 9.415, 7.98], [3.192, 10.084, 6.092], [8.231, 4.339, 5.439], [9.613, 1.608, 12.558], [5.116, 2.912, 7.865], [6.744, 0.899, 8.655], [8.31, 6.619, 9.929], [7.1, 5.345, 6.121], [7.702, 2.66, 7.166], [7.386, 6.855, 8.624], [2.089, 9.133, 10.594], [7.171, 6.848, 5.441], [1.892, 2.663, 10.093], [4.774, 5.927, 9.652], [1.224, 6.25, 15.795], [7.274, 5.575, 12.257], [5.197, 0.14, 9.668], [8.216, 6.692, 11.546], [7.141, 9.517, 11.303], [1.708, 10.411, 6.724], [7.702, 8.119, 7.658], [9.097, 1.572, 5.351], [4.229, 0.83, 16.276], [2.25, 4.988, 15.57], [4.488, 10.1, 8.321], [6.295, 1.896, 7.463], [0.035, 0.072, 10.303], [3.321, 8.286, 12.646], [5.653, 8.899, 6.146], [4.717, 10.113, 6.712], [10.487, 3.394, 6.653], [1.874, 6.16, 12.357], [3.39, 6.784, 12.066], [3.635, 6.702, 10.488], [4.818, 5.917, 24.649], [9.065, 7.446, 18.757], [5.483, 6.142, 18.772], [6.257, 9.42, 23.122], [1.928, 3.276, 16.763], [4.027, 1.166, 19.658], [8.47, 0.585, 15.557], [7.804, 0.78, 20.593], [2.642, 7.678, 20.442], [8.964, 9.491, 20.438], [6.535, 2.4, 21.087], [6.526, 6.055, 20.9], [2.376, 5.919, 24.598], [1.006, 2.419, 23.117], [10.068, 9.418, 24.649], [5.142, 0.67, 22.831], [10.147, 9.983, 17.476], [3.657, 8.397, 16.745], [8.491, 7.264, 15.59], [10.391, 7.669, 22.834], [5.115, 9.922, 19.455], [5.143, 7.668, 22.836], [3.776, 9.392, 21.019], [10.392, 4.17, 22.833], [10.353, 8.961, 19.079], [2.376, 2.419, 24.59], [6.353, 8.008, 18.948], [8.922, 4.167, 24.226], [6.259, 2.418, 23.127], [7.643, 4.157, 20.4], [10.068, 5.918, 24.649], [7.803, 7.64, 20.484], [1.299, 5.926, 20.934], [5.142, 4.167, 22.835], [2.418, 0.666, 22.635], [5.994, 4.237, 19.216], [1.007, 5.919, 23.123], [2.376, 9.422, 24.596], [3.67, 4.166, 24.223], [7.627, 2.421, 24.605], [7.67, 4.164, 22.642], [7.008, 0.435, 18.804], [0.072, 5.7, 19.243], [8.545, 5.547, 16.546], [7.67, 0.674, 22.642], [1.551, 2.257, 20.948], [7.669, 7.668, 22.641], [4.817, 9.418, 24.646], [3.67, 0.667, 24.221], [8.828, 2.394, 19.978], [6.256, 5.917, 23.125], [5.238, 8.089, 15.645], [3.671, 7.667, 24.224], [7.627, 9.422, 24.596], [6.468, 9.515, 21.017], [2.42, 4.17, 22.636], [4.038, 6.433, 17.408], [8.921, 7.668, 24.225], [10.07, 2.417, 24.646], [10.391, 0.668, 22.831], [0.149, 5.824, 16.922], [1.602, 4.223, 18.552], [4.817, 2.416, 24.649], [1.19, 7.443, 18.934], [1.162, 9.457, 20.689], [2.48, 0.507, 20.662], [7.627, 5.92, 24.598], [8.89, 4.552, 18.419], [9.033, 5.796, 20.647], [2.419, 7.668, 22.64], [1.007, 9.419, 23.121], [8.922, 0.668, 24.225], [4.115, 1.592, 12.729], [5.003, 5.653, 15.388], [7.43, 1.906, 13.96], [1.711, 2.414, 14.699], [3.288, 3.878, 20.321], [8.376, 3.81, 15.536], [3.577, 2.199, 16.945], [8.659, 2.164, 17.548], [3.93, 6.225, 20.146], [4.999, 10.269, 17.286], [7.324, 8.974, 16.559], [2.96, 10.312, 15.9], [0.887, 3.649, 13.086], [6.675, 5.825, 17.106], [5.7, 3.633, 13.106], [0.621, 0.16, 15.304], [1.916, 7.7, 15.84], [0.43, 2.052, 16.927], [3.512, 8.755, 18.727]]}, "structure_after_r2SCAN": {"cell_angstrom": [10.5, 10.5, 30.0], "elements": "Si O O O O O O O O O Si O Si O O Si Si Si O O O O Si O O O O O Si O O Si O O O Si Si O O O O O O O O Si O Si O O Si Si Si O Si Si Si Si O O Si O O Si O O O Si O O Si O O O Hf Hf Hf O O Hf Hf O O O O Hf O O O Hf O O Hf O O O Hf O O Hf Hf Hf O Hf O O O O Hf O Hf O O O Hf Hf O O O O Hf O Hf O Hf O O O O Hf O O O O O O O Hf O O O O Hf Hf Sr Sr Ac O Ac O O Ac O O Ac O Ac O O Ac O O O", "tags": "1011111110001011000010010010010011111100010010001011111110001100110001112112111111112222111212121212212112212222211121222121221212221121112112221111111111111111111", "positions_angstrom": [[5.869, 4.817, 12.108], [1.604, 3.578, 8.761], [8.751, 1.652, 9.904], [2.74, 3.236, 11.35], [0.603, 6.095, 14.305], [8.131, 9.645, 9.886], [7.148, 0.214, 12.229], [5.56, 4.734, 10.523], [5.734, 9.326, 10.505], [5.848, 6.997, 9.123], [1.526, 3.075, 7.228], [8.261, 9.441, 5.496], [9.96, 1.367, 10.97], [1.726, 1.472, 7.162], [9.783, 6.381, 12.07], [0.605, 6.827, 12.874], [8.939, 3.014, 6.142], [4.393, 4.19, 7.17], [9.164, 0.213, 7.619], [5.529, 4.785, 6.111], [4.762, 1.334, 10.502], [5.599, 0.946, 6.325], [9.341, 0.075, 6.002], [2.266, 0.081, 12.803], [7.541, 5.536, 7.681], [2.897, 3.779, 6.564], [5.515, 1.09, 14.974], [0.413, 10.182, 5.74], [8.28, 0.438, 8.94], [0.846, 8.419, 12.798], [4.138, 5.215, 8.402], [7.196, 8.347, 6.128], [0.411, 2.659, 10.747], [7.706, 8.129, 11.965], [2.227, 1.115, 9.608], [2.213, 9.159, 12.161], [1.497, 10.154, 9.536], [4.647, 5.8, 12.727], [1.435, 9.415, 7.98], [3.192, 10.084, 6.092], [8.231, 4.339, 5.439], [9.764, 1.459, 12.555], [5.116, 2.912, 7.865], [6.744, 0.899, 8.655], [8.338, 6.632, 9.907], [7.1, 5.345, 6.121], [7.702, 2.66, 7.166], [7.386, 6.855, 8.624], [2.217, 9.094, 10.521], [7.171, 6.848, 5.441], [1.926, 2.667, 10.109], [4.825, 5.879, 9.646], [1.602, 6.096, 15.668], [7.314, 5.578, 12.211], [5.166, 0.095, 9.707], [8.278, 6.689, 11.537], [7.2, 9.493, 11.252], [1.708, 10.411, 6.724], [7.702, 8.119, 7.658], [9.097, 1.572, 5.351], [4.613, 0.615, 16.23], [2.584, 4.826, 15.365], [4.488, 10.1, 8.321], [6.295, 1.896, 7.463], [0.092, -0.004, 10.299], [3.421, 8.142, 12.602], [5.653, 8.899, 6.146], [4.717, 10.113, 6.712], [10.487, 3.394, 6.653], [1.914, 6.05, 12.217], [3.438, 6.638, 12.029], [3.683, 6.636, 10.454], [5.39, 5.551, 24.471], [9.549, 7.171, 18.6], [5.991, 5.814, 18.554], [6.828, 9.054, 22.945], [2.402, 3.068, 16.553], [4.602, 0.834, 19.58], [8.87, 0.341, 15.408], [8.351, 0.445, 20.424], [3.156, 7.318, 20.273], [9.506, 9.149, 20.341], [7.09, 2.048, 20.906], [7.069, 5.716, 20.702], [2.948, 5.553, 24.42], [1.578, 2.053, 22.939], [10.64, 9.053, 24.471], [5.714, 0.304, 22.653], [10.631, 9.838, 17.457], [4.081, 8.18, 16.607], [8.88, 7.015, 15.453], [10.962, 7.303, 22.657], [5.633, 9.582, 19.326], [5.715, 7.302, 22.658], [4.327, 9.025, 20.883], [10.964, 3.804, 22.655], [10.852, 8.659, 18.955], [2.948, 2.053, 24.413], [6.837, 7.675, 18.749], [9.494, 3.801, 24.048], [6.831, 2.053, 22.95], [8.164, 3.83, 20.208], [10.64, 5.552, 24.471], [8.314, 7.315, 20.308], [1.851, 5.586, 20.751], [5.714, 3.802, 22.657], [2.989, 0.3, 22.458], [6.489, 3.906, 19.048], [1.579, 5.554, 22.945], [2.948, 9.056, 24.418], [4.242, 3.8, 24.045], [8.199, 2.055, 24.427], [8.242, 3.798, 22.464], [7.551, 0.076, 18.638], [0.588, 5.391, 19.066], [9.008, 5.281, 16.344], [8.241, 0.308, 22.464], [2.088, 1.869, 20.772], [8.241, 7.302, 22.463], [5.389, 9.052, 24.469], [4.242, 0.301, 24.043], [9.384, 2.05, 19.828], [6.828, 5.551, 22.947], [5.624, 7.895, 15.455], [4.243, 7.301, 24.046], [8.198, 9.056, 24.418], [7.016, 9.149, 20.844], [2.992, 3.804, 22.459], [4.508, 6.212, 17.222], [9.493, 7.302, 24.047], [10.642, 2.051, 24.468], [10.962, 0.302, 22.653], [0.57, 5.649, 16.819], [2.054, 3.962, 18.351], [5.389, 2.05, 24.472], [1.69, 7.134, 18.773], [1.69, 9.077, 20.572], [3.018, 0.132, 20.486], [8.199, 5.554, 24.42], [9.335, 4.254, 18.226], [9.569, 5.461, 20.476], [2.991, 7.302, 22.463], [1.579, 9.053, 22.943], [9.494, 0.302, 24.048], [4.158, 1.635, 12.837], [5.409, 5.505, 15.18], [7.677, 1.789, 13.94], [2.263, 2.297, 14.501], [3.823, 3.512, 20.121], [9.143, 3.665, 15.134], [4.005, 1.979, 16.942], [9.186, 1.845, 17.421], [4.456, 5.892, 19.911], [5.431, 10.025, 17.166], [7.748, 8.774, 16.436], [3.347, 10.119, 15.84], [0.906, 3.541, 13.227], [7.091, 5.376, 16.835], [5.894, 3.548, 13.046], [0.996, -0.088, 15.169], [2.311, 7.535, 15.712], [0.896, 1.872, 16.656], [3.961, 8.504, 18.593]]}, "run_times": ["melt and quench of 2 cells with the learned potential PET-MAD, 64 runs (163 atoms): 2,123 to 6,211 s each on 4 vCPUs (AMD EPYC, Intel Xeon).", "r²SCAN relaxation, 128 runs (163 atoms): 343 to 2,501 s each on 16 vCPUs (AMD EPYC, Intel Xeon).", "HSE06 single point, 4 runs (163 atoms): 776 to 2,224 s each on 16 vCPUs (AMD EPYC, Intel Xeon)."]}